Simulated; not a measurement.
{"formula": "BaAuF6", "space_group": "P-1", "property": "band gap", "method": {"name": "HSE06, without phonons or spin–orbit coupling, but for the values that name the coupling", "program": "dft", "known_error": "We have no test on such magnets, and in our tests on 44 magnetic insulators of 3d metals HSE06 missed the measured gap by 0.7 eV on average."}, "notes": ["Whether the gap is direct is judged in the zone of the magnetic cell, which is twice as large as the crystal's primitive cell and folds its bands.", "That is with the moments along c, and is only an estimate, since a magnet's band edges may be other states in the two methods.", "The remaining notes are on the crystal's structure and ground state.", "r²SCAN can choose the wrong magnetic order, or give one to a crystal that really has none."], "values": {"band_gap_eV": 2.6, "gap_type": "indirect", "least_direct_gap_eV": 2.65, "band_gap_with_spin_orbit_eV": 2.53, "sizes_of_the_largest_moments_within_atomic_spheres_μB": {"Au": 0.41, "F": 0.21}}, "structure": {"cell": {"a": 4.682, "b": 5.036, "c": 5.121, "alpha": 95.9, "beta": 98.36, "gamma": 98.04}, "sites": [["Ba", "1a", 0, 0, 0], ["Au", "1h", 0.5, 0.5, 0.5], ["F", "2i", 0.1544, 0.5599, 0.2688], ["F", "2i", 0.269, 0.1653, 0.5564], ["F", "2i", 0.4367, 0.7462, 0.851]], "relaxed_in": "r²SCAN", "starting_structure": "a calculated one from the Open Quantum Materials Database"}, "ground_state": {"method": "r²SCAN", "program": "dft", "energy_above_hull_meV_per_atom": 22, "band_gap_eV": 1.24, "band_gap_with_spin_orbit_eV": 1.17, "magnetic_order": "antiferromagnetic"}, "notes_on_the_results": {"notes": ["The gap with spin–orbit coupling is HSE06's, less the 0.07 eV that the coupling takes from the gap in r²SCAN on this structure."]}, "run_times": {"this_property": ["HSE06 single point with band energies (16 atoms, 32 k-points, bands at 11 k-points, spin-polarised): 61 s on 16 vCPUs (AMD EPYC)."]}}